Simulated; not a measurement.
{"formula": "Na2Cr(CO3)(PO4)", "space_group": "P2_1/m", "property": "magnetic ordering temperature, exchange couplings and magnons", "method": {"name": "r²SCAN+U (U = 1 eV on Cr) fit to collinear orders' energies, with a classical Monte Carlo", "program": "The DFT code and UppASD 6.0.2", "known_error": "On oxides and fluorides with a U it was mostly too low, and came within a quarter of the measured ordering temperature for 7 of 9 in our first test but only 1 of 11 in a second, where it gave 0.1 to 2 times the measured one, and it was far too high for a ferromagnetic iodide."}, "notes": ["These values belong to the calculated collinear order, which may well not be the real one, and another order would have others.", "The couplings are from the energies of collinear orders, with the relaxed crystal held. 16 runs were made, in cells of up to 48 atoms. The k-meshes have 18 to 36 points.", "The model leaves out anisotropy, which can hold a collinear order against a small gain.", "The Curie–Weiss temperature is much rougher than an ordering temperature, and can have the wrong sign where couplings compete.", "A coupling's neighbours are the number of such pairs that an atom of its first site has, on average.", "With the same couplings, quantum spins S would have mean-field and Curie–Weiss temperatures (S + 1)/S times as large as these classical ones.", "With a U the couplings and magnons may still be too strong. Classical spins order too low, which can hide that in the temperature.", "The remaining notes are on the crystal's structure and ground state.", "In our tests on oxides, the gap in r²SCAN with a U missed measured ones by 0.5 eV on average, and was about as often too wide as too narrow.", "r²SCAN+U can choose the wrong magnetic order, or give one to a crystal that really has none."], "caution": "Some of these results are doubtful; see the notes after them.", "structure": {"cell": {"a": 5.14, "b": 6.442, "c": 8.869, "beta": 91.45}, "sites": [["Na", "4f", 0.2376, 0.01, 0.2663], ["Cr", "2e", 0.2128, 0.25, 0.8501], ["C", "2e", 0.2809, 0.25, 0.5818], ["P", "2e", 0.7146, 0.25, 0.0757], ["O", "2e", 0.0525, 0.25, 0.6428], ["O", "2e", 0.3176, 0.25, 0.4445], ["O", "2e", 0.4146, 0.25, 0.0481], ["O", "2e", 0.4695, 0.25, 0.6846], ["O", "2e", 0.8488, 0.25, 0.9224], ["O", "4f", 0.2036, 0.558, 0.8325]], "relaxed_in": "r²SCAN+U (U = 1 eV on Cr)", "starting_structure": "a calculated one from the Materials Project"}, "values": {"neel_temperature_K": null, "mean_field_temperature_K": null, "curie_weiss_temperature_K": -8.8, "model_keeps_the_order": false, "magnon_bandwidth_meV": null, "mean_spins_with_what_they_induce_μB": {"Cr": 3.0}, "chief_couplings": [{"pair": "Cr–Cr", "distance_Å": 4.75, "neighbours": 2, "spins": "half opposed", "J_meV": -0.29}, {"pair": "Cr–Cr", "distance_Å": 5.08, "neighbours": 2, "spins": "half opposed", "J_meV": -0.03}, {"pair": "Cr–Cr", "distance_Å": 5.14, "neighbours": 2, "spins": "opposed", "J_meV": -0.31}, {"pair": "Cr–Cr", "distance_Å": 6.44, "neighbours": 2, "spins": "opposed", "J_meV": -0.51}, {"pair": "Cr–Cr", "distance_Å": 7.28, "neighbours": 2, "spins": "half opposed", "J_meV": 0.0}, {"pair": "Cr–Cr", "distance_Å": 8.24, "neighbours": 4, "spins": "parallel", "J_meV": 0.0}]}, "ground_state": {"method": "r²SCAN+U", "program": "dft", "energy_above_hull_meV_per_atom": 4, "magnetic_order": "antiferromagnetic"}, "notes_on_the_results": {"notes": ["They are fitted to E = −Σ J e·e over pairs of unit vectors, so a positive J favours parallel spins. There are 7 couplings, out to 8.2 Å, which take in those of longer bonds. Of the couplings, 1 is too small to tell from none, and taken as none. The fit misses the energies by 0.00 meV per spin, where those energies span 2.0 meV per spin.", "All of one atom's couplings add up to: Cr +1.63 meV. In such a sum each counts as positive where it favours this order. In the model, parallel spins lie 2.0 meV per spin above this order, with the structure held.", "Cooled in UppASD, the model ends in a spiral or canted state, 0.02 meV per spin below this order. That gain is 1.9% of the cooled state's energy. In that state the Cr–Cr pairs at 4.75 Å that are parallel in this order have a mean cosine of −0.12, and the Cr–Cr pairs at 4.75 Å that are opposed in this order have a mean cosine of −0.12.", "In a classical Monte Carlo (UppASD) the cooled state orders at 2.7 K, against 6.3 K in mean field. Since that state isn't the collinear order that was calculated, neither of its temperatures is given as a value. In one direction its order has next to no stiffness, since its layers or chains are hardly coupled or since couplings cancel, and a lone layer or chain of such spins never quite orders. So the Monte Carlo's figure is only an estimate: the temperature at which the order spreads across the finite sample that was simulated, or across one of its layers. Whether and where the real crystal orders would depend on its anisotropy and on quantum fluctuations, which are left out."]}, "run_times": {"this_property": ["r²SCAN+U single point, 14 runs (48 atoms, spin-polarised): from 11 s (18 k-points) to 38 s (24 k-points) on 16 vCPUs (Intel Xeon), summing to 5.2 min.", "r²SCAN+U single point, 2 runs (24 atoms, 36 k-points, spin-polarised): 35 to 46 s each on 4 vCPUs (Intel Xeon).", "UppASD, classical Heisenberg Monte Carlo temperature scan with the model's ground state (4 spins and 28 couplings per cell, supercells of some thousands of spins): 3.2 min on 16 vCPUs (AMD EPYC).", "Together these used 2.3 vCPU-hours."]}}